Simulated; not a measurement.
{"formula": "Zr3O", "space_group": "R-3c", "property": "surface energy and work function", "of": {"face": "(0 0 0 1)", "terminations": ["O, with 3 Zr at 1.30 Å beneath it as cut", "3 Zr, with O at 1.30 Å beneath it as cut"]}, "method": {"name": "r²SCAN on a slab", "program": "dft", "known_error": "In our r²SCAN tests, work functions were 0.2 eV too low on average and up to 0.7 (37 faces of 16 crystals), and five elements' mean surface energies within 21% of measurement; compounds' are untested."}, "notes": ["The surface stress is rough: in our test on one face of a metal, it went from 0.8 to 1.9 N/m with the mesh and the thickness.", "The cut breaks 32.5 Zr–Zr (3.20 to 3.24 Å) and 10.8 Zr–O (2.27 Å) bonds per nm², for the two new faces together.", "The slab's two sides differ, so its energy and stress are their means, and any pair of numbers is in the order of the terminations.", "The slab is bare and stoichiometric. A learned potential (PET-OMat) chose its cut and starting positions, from which r²SCAN relaxed it, with its middle held. A reconstruction may have been missed, and no other thickness was tried."], "structure": {"cell": {"a": 5.656, "c": 15.581}, "sites": [["Zr", "18e", 0.3419, 0, 0.25], ["O", "6b", 0, 0, 0]], "relaxed_in": "r²SCAN", "starting_structure": "a measured one from the Crystallography Open Database", "slab": {"atoms": 24, "thickness_A": 15.6, "surface_cell": {"a": 5.66, "b": 5.66, "gamma": 120.0}}}, "values": {"mean_surface_energy_J_per_m2": 1.94, "work_function_eV": [3.9, 4.29], "mean_tensile_surface_stress_averaged_over_directions_N_per_m": 0.9, "outer_atoms_move_out_from_slab_middle_A": [{"O": -0.34}, {"Zr": -0.06}]}, "ground_state": {"method": "r²SCAN", "program": "dft", "energy_above_hull_meV_per_atom": 0, "magnetic_order": "none"}, "notes_on_the_results": {"notes": ["Another cut of this face gives 1.92 J/m²."]}, "run_times": {"this_property": ["The learned potential PET-OMat, screening and relaxations of candidate slabs, 3 runs (at most 112 atoms): from 38 s (1 face) to 2.5 min (13 faces) on 16 vCPUs (Intel Xeon), summing to 4.0 min.", "r²SCAN relaxation in a fixed cell, 5 runs (cell with vacuum): from 1.9 min (24 atoms, 49 k-points, 5 steps) to 15 min (80 atoms, 12 k-points, 7 steps) on 16 vCPUs (AMD EPYC), summing to 49 min.", "r²SCAN single point, 9 runs: from 17 s (24 atoms, 100 k-points, cell with vacuum) to 7.5 min (80 atoms, 30 k-points, cell with vacuum) on 16 vCPUs (AMD EPYC), summing to 19 min.", "r²SCAN single point (8 atoms, 1,300 k-points): 36 s on 4 vCPUs (AMD EPYC).", "Together these used 19 vCPU-hours.", "These runs were for 5 cuts of its faces together."]}}